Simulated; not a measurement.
{"formula": "Sr2GaTaO6", "space_group": "I4/m", "property": "quasiparticle band gap", "method": {"name": "G₀W₀ from r²SCAN, without phonons or spin–orbit coupling, but for the values that name the coupling", "program": "dft", "known_error": "In our tests on 47 oxides of early transition metals, G₀W₀ from r²SCAN was nearly always too wide: by 0.3 eV on average against ten band gaps, and by 1.2 against 37 edges of absorption. With Ti, V or Cr that is probably partly because our basis is incomplete."}, "notes": ["For the gap with spin–orbit coupling, each band edge is moved as the coupling moves it in r²SCAN.", "Excitons absorb light below this gap: by some tens of meV in a covalent semiconductor, by up to several tenths of an eV in an oxide, and by 1 to 4 eV where molecular ions or separate groups, such as NO₂⁻ or VO₄³⁻, hold them.", "The DFT code gives the quasiparticle levels, and our own scripts extrapolate them in plane waves and k-points and interpolate them onto a denser mesh of k-points.", "Coordinates of k are in the reciprocal axes of the conventional cell."], "caution": "Some of these results are doubtful; see the notes after them.", "values": {"band_gap_eV": 6.32, "gap_type": "direct, or nearly so", "valence_top_at": "Γ", "conduction_bottom_at": "Γ", "least_direct_gap_eV": 6.32, "numerical_error_eV": 0.08, "quasiparticle_weight_at_valence_top": 0.77, "quasiparticle_weight_at_conduction_bottom": 0.82, "gap_between_the_same_states_in_r²SCAN_eV": 4.61, "gap_between_the_same_states_with_bare_exchange_eV": 14.9, "band_gap_with_spin_orbit_eV": 6.21, "least_direct_gap_with_spin_orbit_eV": 6.21}, "structure": {"cell": {"a": 5.561, "c": 7.927}, "sites": [["Sr", "4d", 0, 0.5, 0.25], ["Ga", "2a", 0, 0, 0], ["Ta", "2b", 0, 0, 0.5], ["O", "4e", 0, 0, 0.2503], ["O", "8h", 0.2222, 0.2777, 0]], "relaxed_in": "r²SCAN", "starting_structure": "a measured one from the Crystallography Open Database"}, "ground_state": {"method": "r²SCAN", "program": "dft", "energy_above_hull_meV_per_atom": 0, "band_gap_eV": 4.61, "band_gap_with_spin_orbit_eV": 4.5, "magnetic_order": "none"}, "notes_on_the_results": {"notes": ["Other k-points, in another valley or along a flat band, lie so near an edge in energy that whether the gap is direct is too close to tell. Taken at face value, the valence band is about as high at a point near k = (0.17, 0.17, 0) as at Γ.", "On 64 k-points, with the screening and the empty bands cut off at 100 eV, G₀W₀'s gap is an unconverged 5.99 eV. Extrapolating the mesh, from 16 and 64 points, changes that by 0.00 eV. Extrapolating the basis, by runs with harder PAW files and cutoffs of up to 260 eV on a coarser mesh, and by a remainder that is fitted to higher cutoffs in small cells, changes it by +0.34 eV. The numerical error is about ±0.08 eV, mostly from the basis."]}, "run_times": {"this_property": ["G₀W₀@r²SCAN quasiparticle energies with their ground state, 6 runs (10 atoms): from 5 s (4 k-points, 319 bands, 100 eV screening cutoff) to 25 s (4 k-points, 1,219 bands, 260 eV screening cutoff) on 4 vCPUs (AMD EPYC), summing to 80 s.", "r²SCAN single point with band energies (10 atoms, 4×4×4 k-mesh, bands at 7 k-points): 5 s on 4 vCPUs (AMD EPYC 9R45).", "r²SCAN+SOC single point with band energies (10 atoms, 4×4×4 k-mesh, with a search for the band edges over many further k-points): 15 s on 4 vCPUs (Intel Xeon 6975P-C).", "Together these used 6.7 vCPU-minutes."]}}